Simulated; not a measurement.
{"formula": "In2SnO5", "space_group": "Cmcm", "property": "point defect", "of": {"defect": "interstitial Sn"}, "method": {"name": "DD-RSH-CAM supercell at one k-point, with the atoms held where r²SCAN left them after a search in PBEsol, and corrected for its size", "program": "VASP 6.6.1, with our DFT code for the band gap and the permittivities, and pydefect 0.10.1 for the correction"}, "notes": ["Charges from +4 to 0 were calculated, in a supercell of 80 atoms whose images lie 10.5 Å apart. There, at one mean-value k-point, away from Γ, VASP relaxed 18 defect structures with PBEsol, and then, with r²SCAN, the best at each charge that the defect held. A relaxation stops, often at its first step in the second functional, once it is predicted to gain under 4 meV more in the first or 8 meV in the second, and that gain is counted. One that runs out of steps may have up to 50 meV left. The size correction (after Kumagai and Oba) uses a static permittivity of 8.4 to 12.8 by axis.", "Only its likeliest places were calculated, so a lower one may have been missed. Only the nearest neighbours are listed, so longer bonds may be left out.", "The remaining notes are on the crystal's structure and ground state.", "The gap of an oxide of Zn, Cd, In or tetravalent Sn in r²SCAN is often half the real one."], "caution": "Some of these results are doubtful; see the notes after them.", "structure": {"cell": {"a": 4.019, "b": 10.726, "c": 10.5}, "sites": [["Sn", "4c", 0, 0.182, 0.25], ["In", "8f", 0, 0.1379, 0.5668], ["O", "4c", 0, 0.7451, 0.25], ["O", "8f", 0, 0.0503, 0.1158], ["O", "8f", 0, 0.2995, 0.0866]], "relaxed_in": "r²SCAN", "starting_structure": "a guess, made by putting other elements into a known structure and scaling its cell"}, "values": {"host_band_gap_eV": 4.25, "stable_charges": [4, 2, 1, 0], "further_charges_may_be_stable": true, "transition_levels": [{"charges": "+4/+2", "above_valence_band_eV": 3.06, "below_conduction_band_eV": 1.19}, {"charges": "+2/+1", "above_valence_band_eV": 4.13, "below_conduction_band_eV": 0.12, "kind": "shallow donor"}, {"charges": "+1/0", "above_valence_band_eV": 4.22, "below_conduction_band_eV": 0.03, "kind": "shallow donor"}]}, "ground_state": {"method": "r²SCAN", "program": "our DFT code", "energy_above_hull_meV_per_atom": 58, "magnetic_order": "none"}, "notes_on_the_results": {"notes": ["VASP then ran DD-RSH-CAM on five of the defect's structures and on the perfect cell, with the atoms held. Those are the states that were stable in r²SCAN or might become so, and the hybrid hasn't tested any other charge. The valence-band top is the perfect cell's highest level, moved by r²SCAN's step from its k-point to the true top, and the gap of 4.2 eV is DD-RSH-CAM's by our DFT code. These values leave out spin–orbit coupling, which hardly changes the ground state's gap. DD-RSH-CAM's share of exact exchange falls from 100% at short range to 26% at long range, which is the inverse of the crystal's electronic permittivity, and is half way between at 0.4 Å.", "As the Fermi level rises through the gap, the defect's charge goes from +4 to +2, then +1, then 0. (+4/+2) lies 3.06 eV above the valence-band top and 1.19 eV below the conduction-band bottom. It takes more than one electron at once (negative U), and there the charge +3 lies 0.38 eV higher. (+2/+1) is shallow: no deeper state of its electron was found, and a hydrogen-like model with a calculated band mass of 0.24 free-electron masses binds it by roughly 0.12 eV. (+1/0) is shallow: no deeper state of its electron was found, and a hydrogen-like model with a calculated band mass of 0.24 free-electron masses binds it by roughly 0.031 eV. No negative state was found to be stable in the gap.", "Counting from the valence-band top, the study from r²SCAN's energies, in HSE06's gap of 2.9 eV, has (+4/+3) at 1.88 eV; (+3/+2) unsettled at 2.11 eV; (+2/+1) shallow, about 0.12 eV from the conduction-band bottom by a hydrogen-like model; (+1/0) shallow, about 0.031 eV from the conduction-band bottom by a hydrogen-like model. That puts (+4/+3) 1.04 eV below HSE06's conduction-band bottom. That study's energy at a charge of +3 isn't plain r²SCAN's, whose self-interaction tends to spread a carrier. The trapped electron's energy is taken from its orbital, as calculated in the same structure without that carrier. Not all of that study's levels are settled.", "At a charge of +2, it has 7 O at 2.31 to 2.79 Å. At a charge of +4, it has 6 O at 2.13 Å.", "In DD-RSH-CAM some of the charge is in a band at a charge of +1, so that state is left out.", "With self-interaction taken out, the study in r²SCAN traps an electron 1.04 eV from the conduction-band bottom, at a charge of +3. Methods can differ by half an eV or more on such a carrier, even on one structure.", "No run was made at a negative charge, since the search stops where PBEsol shows no level of the defect's own for more electrons, so such a state isn't ruled out.", "These further numbers aren't settled. A state at a charge of +1 isn't counted, since some of the charge is in a band. If it is counted, then by DD-RSH-CAM's own states, at +4, +3, +2 and +1, (+2/+1) lies 0.21 eV inside the conduction band. The energy of so spread an electron depends on the cell. At its one k-point, the perfect crystal's lowest empty level lies 0.89 eV above the conduction-band bottom, and the electron gains up to 0.44 eV by exchange with itself.", "A shallow level's depth isn't the hybrid's own, since the model takes its mass and permittivity from the study in r²SCAN. In our tests on nine oxides of Zn, Cd or main-group metals, DD-RSH-CAM's gap was always wider than the measured one, by 0.7 eV on average. So this gap may be too wide, and levels may lie nearer one edge or both than is given."], "on_the_method": {"known_error": "This sort of defect wasn't checked systematically, but donors' levels deeper than 0.1 eV were 0.4 eV from measured ones on average, and anion vacancies' 0.2 eV."}}, "run_times": {"this_property": ["Our DFT code, r²SCAN DFPT permittivity and Born charges with their ground state (16 atoms, 80 k-points, further k-points of its own for the field's response): 47 s on 16 vCPUs (AMD EPYC).", "Our DFT code, RPA@r²SCAN dielectric matrix at one q-point with its ground state (16 atoms, 3 k-points, 944 empty bands, 150 eV screening cutoff): 15 s on 16 vCPUs (AMD EPYC).", "Our DFT code, DD-RSH-CAM single point (16 atoms, 81 k-points): 79 s on 16 vCPUs (AMD EPYC).", "Our DFT code, DD-RSH-CAM's screened stand-in single point with band energies (16 atoms, 81 k-points, bands at 3 k-points): 2.1 min on 16 vCPUs (AMD EPYC).", "Our DFT code, r²SCAN single point (16 atoms, 48 k-points): 8 s on 4 vCPUs (AMD EPYC).", "Our DFT code, HSE06 single point with band energies (16 atoms, 81 k-points, bands at 3 k-points): 2.0 min on 16 vCPUs (AMD EPYC).", "Our DFT code, r²SCAN single point with band energies (16 atoms, 96 k-points, bands at 4 k-points): 9 s on 4 vCPUs (AMD EPYC).", "Our DFT code, r²SCAN DFPT Γ-point phonons, permittivity and Born charges with their ground state (16 atoms, 80 k-points, further k-points of its own for the field's response): 72 s on 16 vCPUs (AMD EPYC).", "pydefect, finite-size charge corrections, 24 runs: 2 to 4 s each on 4 vCPUs (AMD EPYC), summing to 56 s.", "Its runs, timed or not, include those on the perfect crystal, and the semilocal search for the defect's structures."]}}